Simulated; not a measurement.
{"series": "Pb on Mg's site in different crystals", "what_changes": "the host, in order of its band gap", "about": "These values are gathered from the members' own records, and the series may have further members that aren't given here. A pair of members is compared in the methods that have both. The methods disagree on it if two put it in opposite orders, each by more than any stated margin, and it's otherwise too close to tell if one is within that margin. Signs are counted likewise. A percentage is null where the mean size is within the margin. Agreement between methods doesn't show that they're right.", "quantities": [{"quantity": "the donor level, at which it stops being positive, in eV below the conduction-band bottom", "methods_and_checks": ["Each member is one guest atom in a supercell at one k-point, corrected for the cell's size, and usually by a larger cell in r²SCAN, which in narrow gaps has four. With VASP its structures were searched for in PBEsol and relaxed in r²SCAN, with rVV10 where that is named. The hybrids HSE06 and DD-RSH-CAM, in our DFT code, start mainly from those and from each other's, and r²SCAN's levels are set against HSE06's band edges, so the three aren't independent. Spin–orbit coupling is left out. Where an element has several sites, members may be on different ones. A value that isn't settled is left out, and the members' own records have further doubts. On 104 measured levels r²SCAN was 14% of the gap off on average, which passed our mark. It missed on 3d metals on a site and in Ge. On 105 measured levels HSE06 was 13% of the gap off on average, which passed our mark. It missed on 3d metals on a site, on interstitials and in Ge. On 98 measured levels DD-RSH-CAM was 16% of the gap off on average, which passed our mark. It missed on 3d metals on a site, on interstitials, in Ge, on single acceptors, on interstitial hydrogen and on 3d metals. The tests of the method as it's run here weren't blind: the calculation, and our rules for which values count, were refined after results on those cases had been seen, though nothing was fitted to them. In earlier blind tests against measurement, all three passed our mark on hydrogen and missed it on single donors, and r²SCAN passed it on 3d metals and missed it on single acceptors. A level in the gap is never negative, so the tally of signs says nothing here."], "members": [{"member": "MgZn7Se8 (F-43m)", "r²SCAN": 1.33, "HSE06": 1.33, "DD-RSH-CAM": 1.67}, {"member": "Mg3CdTe4 (P-43m)", "r²SCAN+rVV10": 1.87, "HSE06": 1.93, "DD-RSH-CAM": 2.21}, {"member": "MgZnSe2 (P-4m2)", "r²SCAN+rVV10": 1.73, "HSE06": 1.72, "DD-RSH-CAM": 2.07}, {"member": "MgZnO2 (Pmc2_1)", "r²SCAN": 1.9, "HSE06": 1.86, "DD-RSH-CAM": 2.35}, {"member": "MgO (Fm-3m)", "r²SCAN": 3.39, "HSE06": 3.44, "DD-RSH-CAM": 3.99}, {"member": "MgAl2O4 (Fd-3m)", "r²SCAN": 3.79, "HSE06": 3.86, "DD-RSH-CAM": 4.51}, {"member": "MgF2 (P4_2/mnm)", "r²SCAN": 6.56, "HSE06": 6.56, "DD-RSH-CAM": 8.19}], "agreement": {"margin": 0.05, "all methods": {"on_each_member's_sign": {"agree": 7, "disagree": 0}, "on_each_pair's_order": {"agree": 20, "disagree": 1}}, "DD-RSH-CAM against HSE06": {"on_each_member's_sign": {"agree": 7, "disagree": 0}, "on_each_pair's_order": {"agree": 20, "disagree": 1}, "mean_difference": 0.613, "mean_absolute_difference_as_percent_of_the_mean_size": 20.7, "mean_absolute_difference_in_changes_between_members_as_percent_of_their_mean_size": 22.6}, "r²SCAN against HSE06": {"on_each_member's_sign": {"agree": 5, "disagree": 0}, "on_each_pair's_order": {"agree": 10, "disagree": 0}, "mean_difference": -0.016, "mean_absolute_difference_as_percent_of_the_mean_size": 0.9, "mean_absolute_difference_in_changes_between_members_as_percent_of_their_mean_size": 2.2}, "r²SCAN+rVV10 against HSE06": {"on_each_member's_sign": {"agree": 2, "disagree": 0}, "on_each_pair's_order": {"agree": 1, "disagree": 0}, "mean_difference": -0.025, "mean_absolute_difference_as_percent_of_the_mean_size": 1.9, "mean_absolute_difference_in_changes_between_members_as_percent_of_their_mean_size": 33.3}}}, {"quantity": "formation energy from the elements at 0 K, with the Fermi level in mid-gap, in eV", "methods_and_checks": ["The guest comes from its element at 0 K, and any atom that it replaces returns to its own, so no compound limits their chemical potentials. The Fermi level is in the middle of HSE06's gap, and each method has its own lowest charge there. The elements have r²SCAN's structures and magnetic orders in each method, but for weak moments and moves worth under 0.05 eV, and any change that r²SCAN found in a larger supercell is added in each. Unless it's noted otherwise, the r²SCAN and rev-vdW-DF2 values are VASP's, shifted by our DFT code's difference from it on single points in r²SCAN. The HSE06 value comes from the same code and supercells as its levels, with no dispersion forces. The rev-vdW-DF2 value comes from single points in VASP on r²SCAN's structures and spins, at each charge within 0.5 eV of the lowest in r²SCAN. HSE06's and rev-vdW-DF2's formation energies haven't been checked against measurements."], "members": [{"member": "MgZn7Se8 (F-43m)", "r²SCAN": 3.15, "HSE06": 3.22, "rev-vdW-DF2": 3.08}, {"member": "Mg3CdTe4 (P-43m)", "r²SCAN+rVV10": 2.01, "HSE06": 2.01, "rev-vdW-DF2": 1.94}, {"member": "MgZnSe2 (P-4m2)", "r²SCAN+rVV10": 2.82, "HSE06": 2.91, "rev-vdW-DF2": 2.77}, {"member": "MgZnO2 (Pmc2_1)", "r²SCAN": 4.5, "HSE06": 4.75, "rev-vdW-DF2": 4.46}, {"member": "MgO (Fm-3m)", "r²SCAN": 7.52, "HSE06": 7.58, "rev-vdW-DF2": 7.3}, {"member": "MgAl2O4 (Fd-3m)", "r²SCAN": 6.71, "HSE06": 6.83, "rev-vdW-DF2": 6.65}, {"member": "MgF2 (P4_2/mnm)", "r²SCAN": 5.62, "HSE06": 5.79, "rev-vdW-DF2": 5.71}], "agreement": {"margin": 0.1, "all methods": {"on_each_member's_sign": {"agree": 7, "disagree": 0}, "on_each_pair's_order": {"agree": 21, "disagree": 0}}, "rev-vdW-DF2 against HSE06": {"on_each_member's_sign": {"agree": 7, "disagree": 0}, "on_each_pair's_order": {"agree": 21, "disagree": 0}, "mean_difference": -0.169, "mean_absolute_difference_as_percent_of_the_mean_size": 3.6, "mean_absolute_difference_in_changes_between_members_as_percent_of_their_mean_size": 4.1}, "r²SCAN against HSE06": {"on_each_member's_sign": {"agree": 5, "disagree": 0}, "on_each_pair's_order": {"agree": 10, "disagree": 0}, "mean_difference": -0.134, "mean_absolute_difference_as_percent_of_the_mean_size": 2.4, "mean_absolute_difference_in_changes_between_members_as_percent_of_their_mean_size": 4.4}, "r²SCAN+rVV10 against HSE06": {"on_each_member's_sign": {"agree": 2, "disagree": 0}, "on_each_pair's_order": {"agree": 1, "disagree": 0}, "mean_difference": -0.045, "mean_absolute_difference_as_percent_of_the_mean_size": 1.8, "mean_absolute_difference_in_changes_between_members_as_percent_of_their_mean_size": 10.0}}}]}